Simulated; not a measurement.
{"formula": "C15H13ClO5", "space_group": "P-1", "property": "band gap", "method": {"name": "HSE06, without phonons or spin–orbit coupling, but for the values that name the coupling", "program": "dft", "known_error": ""}, "notes": ["Coordinates of k are in the reciprocal axes of the conventional cell."], "structure": {"cell": {"a": 6.831, "b": 8.988, "c": 10.893, "alpha": 99.4, "beta": 93.83, "gamma": 94.55}, "sites": [["C", "2i", 0.156, 0.3571, 0.4052], ["C", "2i", 0.1711, 0.268, 0.1748], ["C", "2i", 0.1836, 0.2374, 0.2965], ["C", "2i", 0.2004, 0.1593, 0.074], ["C", "2i", 0.2038, 0.2906, 0.7514], ["C", "2i", 0.2264, 0.0927, 0.3141], ["C", "2i", 0.2436, 0.0138, 0.0917], ["C", "2i", 0.2572, 0.9828, 0.2139], ["C", "2i", 0.2708, 0.9009, 0.985], ["C", "2i", 0.291, 0.7474, 0.9648], ["C", "2i", 0.2989, 0.8294, 0.7835], ["C", "2i", 0.2986, 0.8632, 0.6571], ["C", "2i", 0.3097, 0.7009, 0.8356], ["C", "2i", 0.3314, 0.5445, 0.7733], ["C", "2i", 0.3285, 0.7677, 0.4475], ["H", "2i", 0.066, 0.3115, 0.4719], ["H", "2i", 0.0849, 0.451, 0.375], ["H", "2i", 0.0731, 0.2289, 0.7762], ["H", "2i", 0.1353, 0.3791, 0.1591], ["H", "2i", 0.1884, 0.1861, 0.9806], ["H", "2i", 0.2103, 0.2746, 0.6508], ["H", "2i", 0.2367, 0.066, 0.4079], ["H", "2i", 0.1864, 0.8026, 0.4166], ["H", "2i", 0.2985, 0.4027, 0.4543], ["H", "2i", 0.2948, 0.8728, 0.2305], ["H", "2i", 0.3364, 0.2531, 0.7932], ["H", "2i", 0.3587, 0.6611, 0.3928], ["H", "2i", 0.4445, 0.8563, 0.4413], ["O", "2i", 0.188, 0.4482, 0.8008], ["O", "2i", 0.2739, 0.9487, 0.873], ["O", "2i", 0.2761, 0.9876, 0.6311], ["O", "2i", 0.3251, 0.7411, 0.5741], ["O", "2i", 0.4621, 0.5077, 0.7087], ["Cl", "2i", 0.2953, 0.6297, 0.0731]], "relaxed_in": "r²SCAN+rVV10", "starting_structure": "a measured one from the Crystallography Open Database"}, "values": {"band_gap_eV": 3.22, "gap_type": "indirect", "valence_top_at": "zone-boundary point k = (0.5, 0, −0.5)", "conduction_bottom_at": "zone-boundary point k = (0, 0.5, −0.5)", "least_direct_gap_eV": 3.25, "least_direct_gap_at": "zone-boundary point k = (0, 0.5, −0.5)", "band_gap_with_spin_orbit_eV": 3.22}, "ground_state": {"method": "r²SCAN+rVV10", "program": "dft", "energy_above_hull_meV_per_atom": 255, "band_gap_eV": 2.54, "magnetic_order": "none"}, "notes_on_the_results": {"notes": ["Spin–orbit coupling doesn't change the gap in r²SCAN on this structure, and so is taken not to change HSE06's.", "The remaining notes are on the crystal's structure and ground state.", "Its volume ends 10% smaller than in the measured structure from which it began. The calculation leaves out thermal and zero-point expansion."]}, "run_times": {"this_property": ["HSE06 single point with band energies (68 atoms, 18 k-points, bands at 8 k-points): 1.7 min on 32 vCPUs (Intel Xeon).", "r²SCAN single point, 2 runs (68 atoms): 20 s (18 k-points) and 39 s (72 k-points) on 16 vCPUs (Intel Xeon).", "r²SCAN single point with band energies, 2 runs (68 atoms, 18 k-points): 66 s (bands at 96 k-points) and 68 s (bands at 68 k-points) on 16 vCPUs (Intel Xeon).", "r²SCAN+SOC single point with band energies (68 atoms, 18 k-points, with a search for the band edges over many further k-points): 54 s on 16 vCPUs (Intel Xeon).", "Together these used 2.0 vCPU-hours.", "Of these, the runs added for a study of the band edges with spin–orbit coupling (methods run: r²SCAN, r²SCAN+SOC) used 66 vCPU-minutes.", "A calculation may also rest on runs that weren't added for it."]}}